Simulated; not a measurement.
{"formula": "Ag5Br5Cl2", "space_group": "P-1", "property": "band gap", "method": {"name": "HSE06, without phonons or spin–orbit coupling", "program": "dft", "known_error": "In our tests HSE06 left no gap in two magnets that are measured to have one of about 1 eV or more."}, "notes": ["The calculation keeps the crystal's symmetry, so it could miss a gap that needs orbitals or charges to order, or atoms to pair.", "The remaining notes are on the crystal's structure and ground state.", "Without a U, r²SCAN+rVV10 can turn an insulating oxide or halide with moments into a metal.", "r²SCAN+rVV10 can give a metal moments that are too large, or that the real one lacks, and can choose the wrong order."], "caution": "The crystal's structure or ground state is in some doubt; see the notes after the results.", "structure": {"cell": {"a": 3.827, "b": 6.75, "c": 12.22, "alpha": 78.82, "beta": 88.1, "gamma": 71.23}, "sites": [["Ag", "1a", 0, 0, 0], ["Ag", "2i", 0.0321, 0.4003, 0.254], ["Ag", "2i", 0.3619, 0.7983, 0.4138], ["Br", "1g", 0, 0.5, 0.5], ["Br", "2i", 0.2898, 0.898, 0.6453], ["Br", "2i", 0.3441, 0.2309, 0.065], ["Cl", "2i", 0.6235, 0.3272, 0.7825]], "relaxed_in": "r²SCAN+rVV10", "starting_structure": "a calculated one from the Alexandria database"}, "values": {"band_gap_eV": 0.0, "sizes_of_the_largest_moments_within_atomic_spheres_μB": {"Ag": 0.3, "Br": 0.24}}, "ground_state": {"method": "r²SCAN+rVV10", "program": "dft", "energy_above_hull_meV_per_atom": 25, "band_gap_eV": 0.0, "magnetic_order": "ferromagnetic", "kind_of_order_is_decided_in_this_method": false}, "notes_on_the_results": {"notes": ["Neither spin has a gap at the Fermi level in HSE06.", "The remaining notes are on the crystal's structure and ground state.", "The crystal's relaxation moved far from the starting structure.", "The magnetic order is undecided, since the lowest states are too close to rank with confidence."]}, "run_times": {"this_property": ["HSE06 single point with band energies (12 atoms, 56 k-points, bands at 12 k-points, spin-polarised): 62 s on 32 vCPUs (Intel Xeon).", "PBEsol+U single point (12 atoms, 12 k-points, spin-polarised): 17 s on 4 vCPUs (Intel Xeon).", "HSE06 single point (12 atoms, 56 k-points, spin-polarised): 77 s on 32 vCPUs (Intel Xeon).", "Together these used 75 vCPU-minutes."]}}